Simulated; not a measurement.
{"material": "PtS₂ on ZrS₂", "family": "stacked monolayers of transition-metal dichalcogenides", "design": {"first": "ZrS2", "second": "PtS2"}, "what": "The band offsets of one monolayer on another. The barrier for an electron is the second sheet's conduction edge less the first's, and for a hole the first's valence edge less the second's. Where a sheet's two faces are of different elements, the one named last faces the other sheet. A polar sheet's free structure may be given either way up. No sheet's stability was tested. Structures are Cartesian, in Å.", "method": "Each free sheet is relaxed in r²SCAN+rVV10 within its structure type, after a rough relaxation in PBEsol. Its band edges against the vacuum are HSE06's, with r²SCAN's shift by spin–orbit coupling. A slightly strained common cell, relaxed in r²SCAN+rVV10, adds the dipole that joining makes. It stands for a twisted or incommensurate stack, on which the spacing and binding depend. The sheets' mixing of states and screening of each other are left out, as are excitons, and an alloy is one ordered cell. All is in VASP, without spin polarisation.", "check_against_measurements": {"summary": "Five measured barriers for electrons, all between dichalcogenides of Mo, W or Pt, were missed by 0.07 eV on average, and the difference between two that share a sheet by 0.13 eV, against 0.29 for predicting no change. Three are differences of excitons' energies that neglect their binding, so are probably too small (Baranowski 2017, Catanzaro 2023, Zhao 2024), one is converted from a valence offset (Li 2021, with Goryca 2019's gaps), and the only one from tunnelling spectra was missed by 0.26 eV (Zhang 2025). No polar sheet, no sheet of Zr, Hf or Pd, and no gap or binding energy was checked.", "properties": {"barrier for electrons": {"bar": "missed, with only five measured junctions and four independent changes, where it asks for six of each (their error in a change was 0.13 eV, against 0.29 for predicting none)", "least_change_taken_as_resolved": "0.3 eV"}}, "failed": {"barrier for holes": "an error in a change of 1.12 eV, against a bar of 0.35 and 1.07 for predicting no change, mostly through three doubtful measurements among nine"}}, "caution": "Some of these results are doubtful; see the notes after them.", "first": {"name": "ZrS2", "formula": "ZrS2", "structure_type": "octahedra, like CdI₂", "edges_against_the_facing_vacuum_eV": {"r2SCAN": {"valence": -6.782, "conduction": -5.244}, "HSE06": {"valence": -7.099, "conduction": -5.074}, "HSE06_with_spin_orbit_shift": {"valence": -7.056, "conduction": -5.076}}, "edges_in_this_cell's_zone": ["Γ", "M"], "gap_eV": 1.981, "least_direct_gap_eV": 2.562, "vacuum_rise_from_far_to_facing_side_eV": -0.0, "before_relaxing": {"symbols": ["S", "Zr", "S"], "cell": [[3.6751, 0.0, 0.0], [-1.83755, 3.18273, 0.0], [0.0, 0.0, 16.900193]], "positions": [[-0.0, 2.12182, 7.0], [0.0, 0.0, 8.450097], [1.83755, 1.06091, 9.900193]]}, "relaxed": {"symbols": ["S", "Zr", "S"], "cell": [[3.678316, 0.0, 0.0], [-1.839158, 3.185515, 0.0], [0.0, 0.0, 16.88292]], "positions": [[-0.0, 2.123677, 7.0], [-0.0, 0.0, 8.44146], [1.839158, 1.061838, 9.88292]]}}, "second": {"name": "PtS2", "formula": "PtS2", "structure_type": "octahedra, like CdI₂", "edges_against_the_facing_vacuum_eV": {"r2SCAN": {"valence": -6.638, "conduction": -4.574}, "HSE06": {"valence": -7.033, "conduction": -4.344}, "HSE06_with_spin_orbit_shift": {"valence": -6.944, "conduction": -4.323}}, "edges_in_this_cell's_zone": ["0.49 Å⁻¹ from Γ", "0.46 Å⁻¹ from Γ"], "gap_eV": 2.621, "least_direct_gap_eV": 2.742, "vacuum_rise_from_far_to_facing_side_eV": -0.0, "before_relaxing": {"symbols": ["S", "Pt", "S"], "cell": [[3.4463, 0.0, 0.0], [-1.72315, 2.984583, 0.0], [0.0, 0.0, 16.719636]], "positions": [[-0.0, 1.989722, 7.0], [0.0, 0.0, 8.359818], [1.72315, 0.994861, 9.719636]]}, "relaxed": {"symbols": ["S", "Pt", "S"], "cell": [[3.526141, 0.0, 0.0], [-1.76307, 3.053728, 0.0], [0.0, 0.0, 16.491463]], "positions": [[-0.0, 2.035818, 7.0], [-0.0, 0.0, 8.245732], [1.76307, 1.017909, 9.491463]]}}, "alignment": "type II, with electrons in ZrS₂ and holes in PtS₂, 1.91 eV apart", "barriers_from_first_into_second_eV": {"electron": 0.711, "hole": -0.071}, "stack": {"principal_strains": [[-0.0011, -0.0011], [0.0011, 0.0011]], "spacing_A": 3.297, "rigid_binding_meV_per_A2": 14.22, "rise_of_second_sheet_by_the_dipole_eV": -0.042, "before_relaxing": {"symbols": ["S", "Zr", "S", "S", "Zr", "S", "S", "Zr", "S", "S", "Zr", "S", "S", "Zr", "S", "S", "Zr", "S", "S", "Zr", "S", "S", "Zr", "S", "S", "Zr", "S", "S", "Zr", "S", "S", "Zr", "S", "S", "Zr", "S", "S", "Pt", "S", "S", "Pt", "S", "S", "Pt", "S", "S", "Pt", "S", "S", "Pt", "S", "S", "Pt", "S", "S", "Pt", "S", "S", "Pt", "S", "S", "Pt", "S", "S", "Pt", "S", "S", "Pt", "S", "S", "Pt", "S", "S", "Pt", "S"], "cell": [[12.727879, 0.0, 0.0], [-6.363939, 11.022667, 0.0], [0.0, 0.0, 22.776383]], "positions": [[-1.060655, 9.185556, 7.0], [-3.181969, 9.185556, 8.44146], [-2.121313, 7.348445, 9.88292], [-1.060656, 5.511334, 7.0], [-3.181969, 5.511334, 8.44146], [-2.121313, 3.674222, 9.88292], [2.121314, 7.348445, 7.0], [1e-06, 7.348445, 8.44146], [1.060657, 5.511334, 9.88292], [5.303284, 9.185556, 7.0], [3.181971, 9.185556, 8.44146], [4.242627, 7.348445, 9.88292], [2.121314, 3.674222, 7.0], [0.0, 3.674222, 8.44146], [1.060656, 1.837111, 9.88292], [5.303284, 5.511334, 7.0], [3.18197, 5.511334, 8.44146], [4.242626, 3.674222, 9.88292], [-4.242625, 7.348445, 7.0], [6.36394, 7.348445, 8.44146], [7.424596, 5.511334, 9.88292], [2.121314, 0.0, 7.0], [0.0, 0.0, 8.44146], [-5.303282, 9.185556, 9.88292], [5.303284, 1.837111, 7.0], [3.18197, 1.837111, 8.44146], [4.242626, -0.0, 9.88292], [8.485254, 3.674222, 7.0], [6.36394, 3.674222, 8.44146], [7.424596, 1.837111, 9.88292], [8.485253, 0.0, 7.0], [6.36394, 0.0, 8.44146], [1.060657, 9.185556, 9.88292], [-1.060656, 1.837111, 7.0], [9.54591, 1.837111, 8.44146], [10.606566, -0.0, 9.88292], [7.163474, 5.82265, 15.776383], [7.653008, 7.801077, 14.530651], [5.694873, 7.235812, 13.28492], [8.142542, 2.43106, 15.776383], [8.632075, 4.409487, 14.530651], [6.673941, 3.844223, 13.28492], [2.757671, 10.062138, 15.776383], [9.611143, 1.017897, 14.530651], [7.653008, 0.452633, 13.28492], [3.736738, 6.670548, 15.776383], [4.226271, 8.648975, 14.530651], [2.268137, 8.08371, 13.28492], [4.715805, 3.278958, 15.776383], [5.205339, 5.257385, 14.530651], [3.247204, 4.69212, 13.28492], [-0.669066, 10.910035, 15.776383], [6.184406, 1.865795, 14.530651], [4.226271, 1.30053, 13.28492], [0.310001, 7.518445, 15.776383], [0.799535, 9.496872, 14.530651], [-1.1586, 8.931607, 13.28492], [1.289069, 4.126855, 15.776383], [1.778602, 6.105282, 14.530651], [-0.179533, 5.540017, 13.28492], [2.268136, 0.735266, 15.776383], [2.757669, 2.713692, 14.530651], [0.799535, 2.148428, 13.28492], [-3.116735, 8.366343, 15.776383], [-2.627202, 10.34477, 14.530651], [-4.585337, 9.779505, 13.28492], [-2.137668, 4.974753, 15.776383], [-1.648135, 6.95318, 14.530651], [9.12161, 6.387915, 13.28492], [11.569278, 1.583163, 15.776383], [-0.669067, 3.56159, 14.530651], [10.100677, 2.996325, 13.28492], [6.184407, 9.21424, 15.776383], [0.31, 0.17, 14.530651], [4.715806, 10.627402, 13.28492]]}, "relaxed": {"symbols": ["S", "Zr", "S", "S", "Zr", "S", "S", "Zr", "S", "S", "Zr", "S", "S", "Zr", "S", "S", "Zr", "S", "S", "Zr", "S", "S", "Zr", "S", "S", "Zr", "S", "S", "Zr", "S", "S", "Zr", "S", "S", "Zr", "S", "S", "Pt", "S", "S", "Pt", "S", "S", "Pt", "S", "S", "Pt", "S", "S", "Pt", "S", "S", "Pt", "S", "S", "Pt", "S", "S", "Pt", "S", "S", "Pt", "S", "S", "Pt", "S", "S", "Pt", "S", "S", "Pt", "S", "S", "Pt", "S"], "cell": [[12.727879, 0.0, 0.0], [-6.363939, 11.022667, 0.0], [0.0, 0.0, 22.671092]], "positions": [[-1.061301, 9.183978, 7.000208], [-3.182025, 9.185723, 8.442867], [-2.121088, 7.347071, 9.889968], [-1.058814, 5.512123, 7.000104], [-3.181641, 5.511356, 8.443753], [10.608513, 3.678271, 9.882079], [2.120505, 7.350134, 7.0002], [-0.000113, 7.348449, 8.443023], [1.065004, 5.511514, 9.886971], [5.30212, 9.183797, 7.000063], [3.181861, 9.185796, 8.44296], [4.23923, 7.3475, 9.888447], [2.121337, 3.673678, 7.000098], [-6.7e-05, 3.674012, 8.443055], [1.061779, 1.834207, 9.877363], [5.304703, 5.511356, 7.000303], [3.181567, 5.511364, 8.443566], [4.243677, 3.673287, 9.88809], [-4.243007, 7.34895, 7.000213], [6.363834, 7.348967, 8.442347], [7.425818, 5.51217, 9.890049], [2.123341, -0.00105, 7.000021], [-0.000112, 0.000172, 8.444259], [-5.30673, 9.184291, 9.88312], [5.302437, 1.83811, 7.000206], [3.181542, 1.836844, 8.442826], [4.243863, -0.003456, 9.887432], [8.484043, 3.673322, 7.000189], [6.363856, 3.673877, 8.442318], [7.423791, 1.838034, 9.887858], [8.48533, 5.8e-05, 7.000107], [6.363921, -0.000273, 8.443888], [1.058483, 9.188077, 9.890189], [-1.061649, 1.838654, 7.0], [9.546138, 1.836975, 8.44286], [10.604829, 0.002209, 9.87937], [7.163694, 5.823209, 15.669576], [7.653026, 7.800777, 14.424831], [5.697966, 7.235666, 13.180878], [8.143255, 2.430782, 15.670199], [8.630986, 4.409742, 14.425653], [6.673509, 3.842522, 13.178328], [2.758004, 10.060933, 15.670926], [9.610376, 1.017364, 14.427037], [7.653354, 0.448557, 13.180698], [3.736688, 6.670126, 15.670734], [4.226715, 8.647797, 14.425715], [2.268189, 8.083461, 13.180174], [4.716012, 3.279156, 15.66979], [5.205421, 5.257328, 14.424261], [3.245071, 4.69422, 13.181796], [-0.667649, 10.909429, 15.670788], [6.184839, 1.866796, 14.425433], [4.226892, 1.303007, 13.182281], [0.310146, 7.518773, 15.670701], [0.799461, 9.49675, 14.425713], [-1.157582, 8.932101, 13.179067], [1.288259, 4.127011, 15.670697], [1.778359, 6.10511, 14.425121], [-0.1836, 5.54053, 13.180975], [2.269195, 0.736075, 15.671092], [2.758456, 2.71416, 14.426393], [0.797105, 2.151304, 13.189695], [-3.117561, 8.367205, 15.670547], [-2.626145, 10.345378, 14.426875], [-4.581098, 9.782545, 13.186231], [-2.138395, 4.975861, 15.670138], [-1.648784, 6.953168, 14.425721], [-3.60614, 6.388079, 13.179081], [11.569635, 1.583361, 15.670776], [-0.670036, 3.562138, 14.427155], [10.09803, 2.992675, 13.187626], [6.184749, 9.21343, 15.670037], [0.310003, 0.16962, 14.427921], [4.71862, 10.624996, 13.187971]]}}, "notes_on_the_results": {"warnings": ["One barrier is too near zero for this method to settle the type of alignment."]}, "run_times": ["r²SCAN+rVV10 relaxation of a free sheet in VASP, on 9×9 k-points, 2 runs (3 atoms): 196 to 298 s each on 16 vCPUs (Intel Xeon).", "r²SCAN and HSE06 bands of a free sheet in VASP, on 12×12 k-points (3 atoms): 104 s on 16 vCPUs (Intel Xeon).", "r²SCAN bands of a free sheet with spin–orbit coupling in VASP, on 24×24 k-points (3 atoms): 201 s on 16 vCPUs (AMD EPYC).", "r²SCAN and HSE06 bands of a free sheet in VASP, on 18×18 k-points (3 atoms): 285 s on 16 vCPUs (AMD EPYC).", "r²SCAN bands of a free sheet with spin–orbit coupling in VASP, on 36×36 k-points (3 atoms): 313 s on 16 vCPUs (AMD EPYC).", "r²SCAN+rVV10 search for the stack's spacing in VASP, on 2×2 k-points (75 atoms): 1,308 s on 60 vCPUs (AMD EPYC).", "r²SCAN+rVV10 relaxation of the stack in VASP, on 2×2 k-points (75 atoms): 915 s on 60 vCPUs (AMD EPYC).", "r²SCAN+rVV10 energy and dipole of the stack in VASP, on 2×2 k-points (75 atoms): 527 s on 60 vCPUs (Intel Xeon).", "r²SCAN+rVV10 energy and dipole of the stack's lower sheet in VASP, on 2×2 k-points (36 atoms): 495 s on 60 vCPUs (AMD EPYC).", "r²SCAN+rVV10 energy and dipole of the stack's upper sheet in VASP, on 2×2 k-points (39 atoms): 314 s on 60 vCPUs (AMD EPYC)."]}